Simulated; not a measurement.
{"formula": "Sc2O(TeO3)2", "space_group": "C2/c", "property": "infrared spectrum", "method": {"name": "r²SCAN, from the harmonic vibrations at Γ and the Born charges", "program": "dft", "known_error": "In our tests of r²SCAN on 200 measured infrared and Raman lines of 41 crystals, half of the frequencies were within 1.6% and nine in ten within 7%, soft ones worst, but no intensity was compared with a measurement."}, "notes": ["By symmetry, the optical modes are 16Ag + 17Bg, seen in Raman spectra alone; and 15Au + 15Bu, seen in infrared spectra alone.", "Only a few kinds of bond are examined in naming a mode's motion, so it may also stretch others.", "The lines are at their harmonic, transverse frequencies, and a negative one is imaginary. Stability away from Γ wasn't calculated. Intensities are areas, averaged over directions and for a mole of the formula as it's written. A relative one has the largest as 100, and is null where symmetry forbids the line. Brackets give the direction of the field that is absorbed. Only the main shares of the kinetic energy are given.", "The values leave out spin–orbit coupling.", "The remaining notes are on the crystal's structure and ground state.", "The gap in r²SCAN is typically 20 to 30% too narrow, by our tests."], "caution": "Some of these results are doubtful; see the notes after them.", "structure": {"cell": {"a": 9.273, "b": 8.039, "c": 9.933, "beta": 115.13}, "sites": [["Sc", "8f", 0.131, 0.0734, 0.4396], ["Te", "8f", 0.2154, 0.2549, 0.8009], ["O", "4e", 0, 0.9455, 0.25], ["O", "8f", 0.0992, 0.118, 0.0732], ["O", "8f", 0.1942, 0.4296, 0.0786], ["O", "8f", 0.2209, 0.2846, 0.3563]], "relaxed_in": "r²SCAN", "starting_structure": "a calculated one from the Alexandria database"}, "values": {"infrared_active_lines": 30, "strongest_line_cm-1": null, "as_calculated_for_the_unstable_structure": {"strongest_line_cm-1": 352, "its_intensity_km_per_mol": 1475, "total_intensity_km_per_mol": 10753, "highest_polar_longitudinal_frequency_cm-1": 774, "lines": [{"frequency_cm-1": -52, "symmetry": "Bu (⊥ b)", "relative_intensity": 12, "raman_active": false, "kinetic_energy": "O 90%"}, {"frequency_cm-1": -23, "symmetry": "Bg", "relative_intensity": null, "raman_active": true, "kinetic_energy": "O 81%"}, {"frequency_cm-1": 67, "symmetry": "Ag", "relative_intensity": null, "raman_active": true, "kinetic_energy": "Te 66%, O 32%"}, {"frequency_cm-1": 84, "symmetry": "Bg", "relative_intensity": null, "raman_active": true, "kinetic_energy": "Te 74%"}, {"frequency_cm-1": 90, "symmetry": "Bg", "relative_intensity": null, "raman_active": true, "kinetic_energy": "Te 72%, O 21%"}, {"frequency_cm-1": 94, "symmetry": "Bu (⊥ b)", "relative_intensity": 13, "raman_active": false, "kinetic_energy": "Te 70%, O 19%"}, {"frequency_cm-1": 96, "symmetry": "Au (∥ b)", "relative_intensity": 0, "raman_active": false, "kinetic_energy": "Te 66%, O 19%, Sc 15%"}, {"frequency_cm-1": 108, "symmetry": "Ag", "relative_intensity": null, "raman_active": true, "kinetic_energy": "Te 73%, O 17%"}, {"frequency_cm-1": 118, "symmetry": "Au (∥ b)", "relative_intensity": 5, "raman_active": false, "kinetic_energy": "Te 79%, O 17%"}, {"frequency_cm-1": 134, "symmetry": "Ag", "relative_intensity": null, "raman_active": true, "kinetic_energy": "Te 82%"}, {"frequency_cm-1": 135, "symmetry": "Bg", "relative_intensity": null, "raman_active": true, "kinetic_energy": "Te 78%, O 19%"}, {"frequency_cm-1": 143, "symmetry": "Au (∥ b)", "relative_intensity": 0, "raman_active": false, "kinetic_energy": "O 58%, Sc 25%, Te 18%"}, {"frequency_cm-1": 165, "symmetry": "Bu (⊥ b)", "relative_intensity": 8, "raman_active": false, "kinetic_energy": "O 45%, Te 29%, Sc 26%"}, {"frequency_cm-1": 185, "symmetry": "Bg", "relative_intensity": null, "raman_active": true, "kinetic_energy": "Sc 51%, O 40%"}, {"frequency_cm-1": 190, "symmetry": "Ag", "relative_intensity": null, "raman_active": true, "kinetic_energy": "O 81%"}, {"frequency_cm-1": 196, "symmetry": "Bu (⊥ b)", "relative_intensity": 8, "raman_active": false, "kinetic_energy": "Sc 44%, O 35%, Te 21%"}, {"frequency_cm-1": 212, "symmetry": "Bg", "relative_intensity": null, "raman_active": true, "kinetic_energy": "O 56%, Sc 42%"}, {"frequency_cm-1": 222, "symmetry": "Ag", "relative_intensity": null, "raman_active": true, "kinetic_energy": "Sc 56%, O 33%"}, {"frequency_cm-1": 230, "symmetry": "Au (∥ b)", "relative_intensity": 9, "raman_active": false, "kinetic_energy": "O 54%, Sc 28%, Te 18%"}, {"frequency_cm-1": 235, "symmetry": "Au (∥ b)", "relative_intensity": 9, "raman_active": false, "kinetic_energy": "O 65%, Sc 31%"}, {"frequency_cm-1": 248, "symmetry": "Au (∥ b)", "relative_intensity": 0, "raman_active": false, "kinetic_energy": "O 66%, Sc 23%"}, {"frequency_cm-1": 250, "symmetry": "Bu (⊥ b)", "relative_intensity": 37, "raman_active": false, "kinetic_energy": "Sc 59%, O 32%"}, {"frequency_cm-1": 251, "symmetry": "Ag", "relative_intensity": null, "raman_active": true, "kinetic_energy": "O 76%, Sc 20%"}, {"frequency_cm-1": 270, "symmetry": "Ag", "relative_intensity": null, "raman_active": true, "kinetic_energy": "O 60%, Sc 35%"}, {"frequency_cm-1": 279, "symmetry": "Bg", "relative_intensity": null, "raman_active": true, "kinetic_energy": "Sc 55%, O 39%"}, {"frequency_cm-1": 279, "symmetry": "Au (∥ b)", "relative_intensity": 18, "raman_active": false, "kinetic_energy": "O 83%"}, {"frequency_cm-1": 295, "symmetry": "Bg", "relative_intensity": null, "raman_active": true, "kinetic_energy": "O 76%, Sc 20%"}, {"frequency_cm-1": 304, "symmetry": "Bu (⊥ b)", "relative_intensity": 44, "raman_active": false, "kinetic_energy": "Sc 54%, O 35%"}, {"frequency_cm-1": 309, "symmetry": "Ag", "relative_intensity": null, "raman_active": true, "kinetic_energy": "O 56%, Sc 35%"}, {"frequency_cm-1": 314, "symmetry": "Bg", "relative_intensity": null, "raman_active": true, "kinetic_energy": "O 86%"}, {"frequency_cm-1": 325, "symmetry": "Ag", "relative_intensity": null, "raman_active": true, "kinetic_energy": "O 69%, Sc 28%"}, {"frequency_cm-1": 326, "symmetry": "Bu (⊥ b)", "relative_intensity": 41, "raman_active": false, "kinetic_energy": "O 83%"}, {"frequency_cm-1": 336, "symmetry": "Bu (⊥ b)", "relative_intensity": 33, "raman_active": false, "kinetic_energy": "O 73%, Sc 21%"}, {"frequency_cm-1": 338, "symmetry": "Au (∥ b)", "relative_intensity": 33, "raman_active": false, "kinetic_energy": "O 61%, Sc 33%"}, {"frequency_cm-1": 340, "symmetry": "Ag", "relative_intensity": null, "raman_active": true, "kinetic_energy": "Sc 66%, O 28%"}, {"frequency_cm-1": 352, "symmetry": "Au (∥ b)", "relative_intensity": 100, "raman_active": false, "kinetic_energy": "Sc 54%, O 41%"}, {"frequency_cm-1": 352, "symmetry": "Bg", "relative_intensity": null, "raman_active": true, "kinetic_energy": "Sc 64%, O 29%"}, {"frequency_cm-1": 382, "symmetry": "Bg", "relative_intensity": null, "raman_active": true, "kinetic_energy": "O 91%"}, {"frequency_cm-1": 382, "symmetry": "Ag", "relative_intensity": null, "raman_active": true, "kinetic_energy": "O 77%, Sc 20%"}, {"frequency_cm-1": 384, "symmetry": "Bu (⊥ b)", "relative_intensity": 35, "raman_active": false, "kinetic_energy": "O 95%"}, {"frequency_cm-1": 395, "symmetry": "Au (∥ b)", "relative_intensity": 1, "raman_active": false, "kinetic_energy": "O 62%, Sc 34%"}, {"frequency_cm-1": 416, "symmetry": "Bu (⊥ b)", "relative_intensity": 17, "raman_active": false, "kinetic_energy": "O 85%"}, {"frequency_cm-1": 418, "symmetry": "Bg", "relative_intensity": null, "raman_active": true, "kinetic_energy": "O 88%"}, {"frequency_cm-1": 439, "symmetry": "Ag", "relative_intensity": null, "raman_active": true, "kinetic_energy": "O 92%"}, {"frequency_cm-1": 465, "symmetry": "Bg", "relative_intensity": null, "raman_active": true, "kinetic_energy": "O 89%"}, {"frequency_cm-1": 471, "symmetry": "Bu (⊥ b)", "relative_intensity": 61, "raman_active": false, "kinetic_energy": "O 89%"}, {"frequency_cm-1": 483, "symmetry": "Au (∥ b)", "relative_intensity": 5, "raman_active": false, "kinetic_energy": "O 88%"}, {"frequency_cm-1": 491, "symmetry": "Ag", "relative_intensity": null, "raman_active": true, "kinetic_energy": "O 89%"}, {"frequency_cm-1": 528, "symmetry": "Au (∥ b)", "relative_intensity": 3, "raman_active": false, "kinetic_energy": "O 89%"}, {"frequency_cm-1": 560, "symmetry": "Bg", "relative_intensity": null, "raman_active": true, "kinetic_energy": "O 95%"}, {"frequency_cm-1": 578, "symmetry": "Bu (⊥ b)", "relative_intensity": 74, "raman_active": false, "kinetic_energy": "O 91%", "motion": "stretches Te–O"}, {"frequency_cm-1": 591, "symmetry": "Au (∥ b)", "relative_intensity": 18, "raman_active": false, "kinetic_energy": "O 92%", "motion": "stretches Te–O"}, {"frequency_cm-1": 605, "symmetry": "Bu (⊥ b)", "relative_intensity": 19, "raman_active": false, "kinetic_energy": "O 96%"}, {"frequency_cm-1": 609, "symmetry": "Bu (⊥ b)", "relative_intensity": 72, "raman_active": false, "kinetic_energy": "O 92%", "motion": "stretches Te–O"}, {"frequency_cm-1": 630, "symmetry": "Au (∥ b)", "relative_intensity": 34, "raman_active": false, "kinetic_energy": "O 90%", "motion": "stretches Te–O"}, {"frequency_cm-1": 641, "symmetry": "Ag", "relative_intensity": null, "raman_active": true, "kinetic_energy": "O 92%", "motion": "stretches Te–O"}, {"frequency_cm-1": 669, "symmetry": "Ag", "relative_intensity": null, "raman_active": true, "kinetic_energy": "O 92%", "motion": "stretches Te–O"}, {"frequency_cm-1": 670, "symmetry": "Bg", "relative_intensity": null, "raman_active": true, "kinetic_energy": "O 93%", "motion": "stretches Te–O"}, {"frequency_cm-1": 713, "symmetry": "Bg", "relative_intensity": null, "raman_active": true, "kinetic_energy": "O 93%", "motion": "stretches Te–O"}, {"frequency_cm-1": 742, "symmetry": "Bu (⊥ b)", "relative_intensity": 12, "raman_active": false, "kinetic_energy": "O 92%", "motion": "stretches Te–O"}, {"frequency_cm-1": 753, "symmetry": "Au (∥ b)", "relative_intensity": 7, "raman_active": false, "kinetic_energy": "O 91%", "motion": "stretches Te–O"}, {"frequency_cm-1": 756, "symmetry": "Ag", "relative_intensity": null, "raman_active": true, "kinetic_energy": "O 94%", "motion": "stretches Te–O"}, {"frequency_cm-1": 773, "symmetry": "Bg", "relative_intensity": null, "raman_active": true, "kinetic_energy": "O 91%", "motion": "stretches Te–O"}]}}, "ground_state": {"method": "r²SCAN", "program": "dft", "energy_above_hull_meV_per_atom": 80, "magnetic_order": "none"}, "notes_on_the_results": {"notes": ["No line or strength counts as a value, since the structure is unstable.", "The Born charges, as means over directions and each element's atoms, are 4.01 for Sc, 3.82 for Te and −2.24 for O. A line's dipole needn't follow from the mean Born charges, since their principal values run from 2.01 to 5.57 for Te and from −4.17 to −0.88 for O.", "An imaginary frequency means that in r²SCAN the crystal would distort along that vibration. Moving the atoms along the vibration at 52i cm⁻¹ would lower the space group to Cc."]}, "run_times": {"this_property": ["r²SCAN DFPT Γ-point phonons, permittivity and Born charges with their ground state (22 atoms, 36 k-points, further k-points of its own for the field's response): 72 s on 16 vCPUs (Intel Xeon)."]}}